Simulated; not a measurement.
{"formula": "Cd2SnSiP4", "space_group": "I-4", "property": "point defect", "of": {"defect": "Al on Sn's site"}, "method": {"name": "HSE06 supercell at one k-point, with the atoms held where r²SCAN left them after a search in PBEsol, and corrected for its size", "program": "VASP 6.6.1, with our DFT code for the band gap and the permittivities, and pydefect 0.10.1 for the correction", "known_error": "Only two deep acceptors' levels were checked, which were 0.06 and 0.13 eV deeper than measured."}, "notes": ["Charges from +1 to −1 were calculated, in a supercell of 48 atoms whose images lie 10.7 Å apart. There, at one mean-value k-point, away from Γ, VASP relaxed ten defect structures with PBEsol, and then, with r²SCAN, the best at each charge that the defect held. A relaxation stops, often at its first step in the second functional, once it is predicted to gain under 4 meV more in the first or 8 meV in the second, and that gain is counted. One that runs out of steps may have up to 50 meV left. The size correction (after Kumagai and Oba) uses a static permittivity of 12.7 to 13.0 by axis.", "VASP then ran HSE06 on three of the defect's structures and on the perfect cell, with the atoms held. Those are the states that were stable in r²SCAN or might become so, and the hybrid hasn't tested any other charge. The valence-band top is the perfect cell's highest level, moved by r²SCAN's step from its k-point to the true top, and the gap of 2.0 eV is HSE06's by our DFT code. These values leave out spin–orbit coupling, which hardly changes the ground state's gap.", "This Al has no valence electron left to give once the defect's charge is −1, so at +1 the further holes are on the host's atoms. Only the nearest neighbours are listed, so longer bonds may be left out.", "The remaining notes are on the crystal's structure and ground state.", "The gap in r²SCAN is typically 20 to 30% too narrow, by our tests."], "caution": "Some of these results are doubtful; see the notes after them.", "structure": {"cell": {"a": 5.81, "c": 11.054}, "sites": [["Cd", "2a", 0, 0, 0], ["Cd", "2c", 0, 0.5, 0.25], ["Sn", "2b", 0, 0, 0.5], ["Si", "2d", 0, 0.5, 0.75], ["P", "8g", 0.2231, 0.2709, 0.6338]], "relaxed_in": "r²SCAN", "starting_structure": "a calculated one, made by putting other elements into a structure from the Materials Project or the Crystallography Open Database and relaxing it with the learned potential PET-OMat"}, "values": {"host_band_gap_eV": 1.95, "stable_charges": [1, -1], "further_charges_may_be_stable": true, "transition_levels": [{"charges": "+1/-1", "above_valence_band_eV": 0.13, "below_conduction_band_eV": 1.82}]}, "ground_state": {"method": "r²SCAN", "program": "our DFT code", "energy_above_hull_meV_per_atom": 4, "magnetic_order": "none"}, "notes_on_the_results": {"notes": ["As the Fermi level rises through the gap, the defect's charge goes from +1 to −1. (+1/−1) lies 0.13 eV above the valence-band top and 1.82 eV below the conduction-band bottom. It takes more than one electron at once (negative U), and there the charge 0 lies 0.10 eV higher by a hydrogen-like estimate.", "Counting from the valence-band top, the study from r²SCAN's energies, in the same gap, has (+1/0) at 0.02 eV; (0/−1) shallow, about 0.033 eV from the valence-band top by a hydrogen-like model.", "At a charge of −1, it has 4 P at 2.37 Å, where Sn had 4 P at 2.52 Å. At a charge of +1, it has 4 P at 2.30 to 2.40 Å, where Sn had 4 P at 2.52 Å, and lies 0.4 Å off the site, and 2 P atoms have moved 0.9 Å off their sites, and two P have formed a bond of 2.26 Å.", "In HSE06 some of the charge is in a band at a charge of 0, so that state is left out.", "A charge of 0 came out stable in r²SCAN, and here its energy is only an estimate, so the level that skips it may be false."]}, "run_times": {"this_property": ["Our DFT code, r²SCAN single point (8 atoms, 4×4×4 k-mesh): 9 s on 4 vCPUs (AMD EPYC).", "Our DFT code, HSE06 single point with band energies (8 atoms, 4×4×4 k-mesh, bands at 2 k-points): 47 s on 16 vCPUs (AMD EPYC).", "Our DFT code, r²SCAN single point with band energies (8 atoms, 5×5×5 k-mesh, bands at 4 k-points): 9 s on 4 vCPUs (AMD EPYC).", "Our DFT code, r²SCAN DFPT Γ-point phonons, permittivity and Born charges with their ground state (8 atoms, 75 k-points, 7×7×7 k-mesh for the density and further k-points of its own for the field's response): 45 s on 16 vCPUs (AMD EPYC).", "pydefect, finite-size charge corrections, 11 runs: 3 s each on 4 vCPUs (AMD EPYC), summing to 33 s.", "Its runs, timed or not, include those on the perfect crystal, and the semilocal search for the defect's structures."]}}